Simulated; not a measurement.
{"formula": "MgZnSi2P4", "space_group": "I-4", "property": "core-level shift in X-ray photoemission", "of": {"line": "Si 2p", "reference": "silicon, in space group 227"}, "method": {"name": "r²SCAN without spin–orbit coupling, with a core electron taken out of one atom in a supercell of 64 atoms, and the valence electrons relaxed (ΔSCF). Our own script subtracts the reference crystal's result", "program": "VASP 6.6.1, with our DFT code and pydefect 0.10.1 for a charged supercell's images", "known_error": "In our tests on 31 lines of mostly covalent crystals with a gap and no oxygen or halogen, it missed the measured shifts by 0.3 eV on average, usually too high, and by about 0.9 in diamond, AlN and ZnS, while in ionic oxides most shifts were about 1 eV too high."}, "notes": ["The hole leaves the supercell charged. The screening part includes a correction of +0.22 eV for its periodic images, with the electrons' permittivity of 8.6 to 8.7 that our DFT code gives in r²SCAN.", "Counted from the valence band's top, as the known error's measurements of such crystals are too, a shift tells as much of that top as of the atom's charge. Counted from the Fermi level, as most spectra are, the line would lie higher by up to that top's real distance from the conduction band. The top is r²SCAN's, whose error differs between kinds of state, so a small shift between two crystals with unlike tops may be the functional's.", "The reference is counted from its valence band's top, so the shift is higher than it would be from its Fermi level, by up to its gap. The reference's hole is corrected for its periodic images, and that is subtracted with it.", "The sites of Si are numbered as the structure lists them, and a value without a site is the mean over its atoms.", "A positive shift is a higher binding energy than the reference's. The initial-state part is from the level's depth in the ground state, and the screening part is positive where the hole is screened less well than in the reference. Satellites, vibrations and surfaces are left out.", "The level's depth is from the crystal's own cell, and the screening part from two runs of the supercell with the same settings, with the hole and without. There the hole's atom is a species of its own, and the others may have softer PAW files.", "The reference was calculated at its measured structure.", "The remaining notes are on the crystal's structure and ground state.", "The gap in r²SCAN is typically 20 to 30% too narrow, by our tests."], "values": {"binding_energy_from_the_valence_band_top_eV": 99.68, "binding_energy_shift_eV": 0.89, "initial_state_part_eV": 0.67, "screening_part_eV": 0.22, "binding_energy_from_the_valence_band_top_by_site_eV": {"Si1": 99.61, "Si2": 99.75}, "binding_energy_shift_by_site_eV": {"Si1": 0.82, "Si2": 0.96}, "initial_state_part_by_site_eV": {"Si1": 0.59, "Si2": 0.74}, "screening_part_by_site_eV": {"Si1": 0.22, "Si2": 0.22}, "counted_from": "the valence band's top", "reference_counted_from": "the valence band's top"}, "structure": {"cell": {"a": 5.525, "c": 10.435}, "sites": [["Mg", "2a", 0, 0, 0], ["Zn", "2c", 0, 0.5, 0.25], ["Si", "2b", 0, 0, 0.5], ["Si", "2d", 0, 0.5, 0.75], ["P", "8g", 0.2201, 0.2413, 0.6289]], "relaxed_in": "r²SCAN", "starting_structure": "a calculated one from the Open Quantum Materials Database"}, "ground_state": {"method": "r²SCAN", "program": "our DFT code", "energy_above_hull_meV_per_atom": 16, "magnetic_order": "none"}, "run_times": {"this_property": ["Our DFT code, r²SCAN DFPT permittivity and Born charges with their ground state (8 atoms, 128 k-points, 128-point k-mesh for the density and further k-points of its own for the field's response): 13 s on 16 vCPUs (AMD EPYC).", "Our DFT code, r²SCAN DFPT permittivity and Born charges with their ground state (2 atoms, 9×9×9 k-mesh, 9×9×9 k-mesh for the density and further k-points of its own for the field's response): 3 s on 4 vCPUs (AMD EPYC).", "pydefect, image-charge correction, 2 runs: 2 s each on 4 vCPUs (AMD EPYC).", "Its runs, timed or not, include those on its reference."]}}